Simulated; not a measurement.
{"formula": "SrAg6Ga4", "space_group": "P-6m2", "property": "relaxed structure and formation energy", "method": {"name": "r²SCAN", "program": "dft", "known_error": "On alloys and other crystals with few anions or none in our tests, it missed measured formation enthalpies by 0.05 eV per atom and volumes by 1.5% on average. Its competing phases and elements may have used any of our builds. Put on one zero, their energies agreed within 0.13 meV per atom in nine of ten, but about one magnetic run in fifty ended in another state."}, "notes": ["A learned potential took the relaxation's first steps, and DFT finished it. No distortion of lower symmetry was looked for, except any that an order of spins or orbitals brings, so the crystal may be unstable against one.", "The hull is built from a list of measured and predicted phases of these elements, in the same method. Most of those were relaxed by a learned potential and then loosely by DFT, which in a few left the potential's cell as it was.", "In our tests the cohesive energies of 22 transition metals missed by 0.4 eV per atom on average, and a compound carries its elements' errors in proportion.", "The states at the Fermi level are averaged over about 0.1 eV.", "A label such as Ag1 counts that element's sites, in the structure's order.", "The formation energy is relative to fcc Sr (ferromagnetic in r²SCAN, unlike the real metal; the moments lower that metal by about 8 meV per Sr atom), fcc Ag and α-Ga.", "Our list of phases has no other structure of this formula, so none was compared."], "values": {"formation_energy_eV_per_atom": -0.147, "energy_above_hull_meV_per_atom": 71, "cohesive_energy_eV_per_atom": 2.91, "band_gap_eV": 0.0, "states_at_fermi_level_per_eV_per_atom": 0.36, "unenhanced_sommerfeld_coefficient_mJ_per_K2_per_mol_of_atoms": 0.84, "density_g_per_cm3": 8.0, "volume_Å3_per_atom": 19.14, "magnetic_order": "none", "dimensions_of_bonding": 3, "is_polar": false, "nearest_neighbours_Å": {"Ag–Ga": 2.62, "Sr–Ga": 3.42}, "neighbours": {"Sr": "6 Ga at 3.42 Å and 12 Ag (6 at 3.43 and 6 at 3.75 Å)", "Ag1": "5 Ga (1 at 2.62 and 4 at 2.76 Å), 6 Ag (2 at 2.91 and 4 at 3.17 Å) and 2 Sr at 3.75 Å", "Ag2": "4 Ga (2 at 2.63 and 2 at 2.75 Å), 6 Ag (2 at 2.88 and 4 at 3.17 Å) and 2 Sr at 3.43 Å", "Ga1": "9 Ag (3 at 2.62 and 6 at 2.75 Å)", "Ga2": "6 Ag (2 at 2.63 and 4 at 2.76 Å), 2 Ga at 2.90 Å and 2 Sr at 3.42 Å"}, "lowest_mixture_of_other_formulas": [{"formula": "Ag", "share_of_atoms": 0.545}, {"formula": "SrGa4", "space_group": "I4/mmm", "share_of_atoms": 0.455, "formation_energy_eV_per_atom": -0.479, "structure_is_from": "the Materials Project"}], "energy_above_that_mixture_meV_per_atom": 71}, "structure": {"cell": {"a": 7.446, "c": 4.385}, "sites": [["Sr", "1a", 0, 0, 0], ["Ag", "3j", 0.5364, 0.4636, 0], ["Ag", "3k", 0.2042, 0.7958, 0.5], ["Ga", "1c", "1/3", "2/3", 0], ["Ga", "3k", 0.7965, 0.2035, 0.5]], "relaxed_in": "r²SCAN", "before_relaxation": {"source": "a calculated one from the Alexandria database", "space_group": "P-6m2", "cell": {"a": 7.517, "c": 4.441}, "sites": [["Sr", "1a", 0, 0, 0], ["Ag", "3j", 0.5364, 0.4636, 0], ["Ag", "3k", 0.2037, 0.7963, 0.5], ["Ga", "1c", "1/3", "2/3", 0], ["Ga", "3k", 0.7973, 0.2027, 0.5]]}}, "notes_on_the_results": {"notes": ["No lower state came from starting with parallel spins."]}, "run_times": {"relaxation_and_ground_state": ["The learned potential PET-MAD, first guess at the structure, which DFT may not use (11 atoms): 9 s on 4 vCPUs (Intel Xeon).", "r²SCAN single point, 5 runs (11 atoms): from 14 s (200 k-points, light settings) to 27 s (539 k-points) on 4 vCPUs (AMD EPYC), summing to 1.8 min.", "r²SCAN relaxation (11 atoms, 225 k-points, 4 steps): 10 s on 16 vCPUs (AMD EPYC).", "r²SCAN single point with band energies (11 atoms, 243 k-points, bands at 116 k-points): 16 s on 16 vCPUs (AMD EPYC).", "Together these used 15 vCPU-minutes."]}}